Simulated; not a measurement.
{"formula": "LaGaTe2", "space_group": "P2_1/m", "property": "point defect", "of": {"defect": "Br on Te's site", "site": ["Te", "2e", 0.7043, 0.25, 0.4207]}, "method": {"name": "r²SCAN+rVV10 supercell at one k-point, searched from several starting structures in PBEsol, corrected for its size, and set against HSE06's band edges", "program": "VASP 6.6.1, with our DFT code for the band edges and the permittivity, and pydefect 0.10.1 for the correction"}, "notes": ["Charges from +1 to −1 were calculated, in a supercell of 48 atoms whose images lie 11.0 Å apart. There, at one mean-value k-point, away from Γ, VASP relaxed eleven defect structures with PBEsol, and then, with r²SCAN+rVV10, the best at each charge that the defect held. A relaxation stops, often at its first step in the second functional, once it is predicted to gain under 4 meV more in the first or 8 meV in the second, and that gain is counted. One that runs out of steps may have up to 50 meV left. The size correction (after Kumagai and Oba) uses a static permittivity of 20 to 39 by axis. Of two sites it is on the one that is lowest at a charge of +1, by 0.23 eV in PBEsol. Its other charges were started only there, and on another site its levels may differ.", "Only the nearest neighbours are listed, so longer bonds may be left out.", "The remaining notes are on the crystal's structure and ground state.", "The gap in r²SCAN+rVV10 is typically 20 to 30% too narrow, by our tests."], "caution": "Some of these results are doubtful; see the notes after them.", "structure": {"cell": {"a": 6.293, "b": 4.503, "c": 8.839, "beta": 110.32}, "sites": [["La", "2e", 0.1359, 0.25, 0.2919], ["Ga", "2e", 0.2663, 0.25, 0.8125], ["Te", "2e", 0.7043, 0.25, 0.4207], ["Te", "2e", 0.7241, 0.25, 0.9306]], "relaxed_in": "r²SCAN+rVV10", "starting_structure": "a calculated one from the Alexandria database"}, "values": {"host_band_gap_eV": 1.52, "stable_charges": [1, 0], "transition_levels": [{"charges": "+1/0", "above_valence_band_eV": 1.52, "below_conduction_band_eV": 0.0, "kind": "shallow donor"}], "formation_energy_with_fermi_level_at_valence_band_top_eV": {"+1": -0.1, "0": 1.42}, "formation_energy_with_fermi_level_in_mid_gap_eV": 0.66, "growth_for_these_energies": {"favours_the_defect": "most", "chemical_potentials_from_elements_at_0_K_eV": {"Br": -2.01, "Te": -0.83}, "in_equilibrium_with": ["the phases into which the crystal would decompose, in its place", "elemental Ga", "solid GaTe from the Materials Project", "solid La₂Te₃ (structure by analogy)", "solid La₃Te₄Br from the Materials Project"]}}, "ground_state": {"method": "r²SCAN+rVV10", "program": "our DFT code", "energy_above_hull_meV_per_atom": 23, "magnetic_order": "none"}, "notes_on_the_results": {"notes": ["Aligned by the mean electrostatic potential, HSE06's valence-band top lies 0.10 eV below r²SCAN+rVV10's, and its conduction-band bottom 0.15 eV above r²SCAN+rVV10's, whose gap is 1.27 eV with the supercell's settings. These values leave out spin–orbit coupling, which narrows the ground state's gap by 0.06 eV. Unless it is said below, a deep level stays put while those edges move, so its depth changes by that edge's shift.", "The level (+1/0) is shallow: no deeper state of its electron was found by a search that began in PBEsol, and a hydrogen-like model with a calculated band mass of 0.32 free-electron masses binds it by under 0.01 eV.", "At a charge of +1, it has 4 La at 3.15 to 3.43 Å and 2 Ga at 3.35 to 3.39 Å, where Te had 2 Ga at 3.10 Å and 4 La at 3.28 to 3.36 Å.", "These energies put the crystal 23 meV per atom above its competing phases of other formulas, which is within the functional's error, so it is taken as level with them, which narrows the chemical potentials' range or fixes them.", "Much of the conduction-band bottom lies on La, whose 4f levels r²SCAN+rVV10 misplaces, so the defect's levels are less sure than usual. At a charge of −1 the extra electrons spread widely from each of the search's usual starting structures that settled in PBEsol, whose conduction band lies too low. So four distorted starting structures were relaxed again at a k-point where that band lies 0.23 eV higher. None gave a settled structure with those electrons localised in the gap. A DX centre isn't ruled out.", "Br₂ is taken as no richer than at 1000 K and 1 bar, and all else is at 0 K. With the Fermi level less than 0.10 eV above the valence-band top its energy is below zero, so it would form until it had pushed the Fermi level back."], "on_the_method": {"known_error": "Twenty donors' levels were 0.15 eV from measured ones on average, but the seven deeper than 0.1 eV were 0.4 off and the worst 1.4; formation energies were 0.5 eV off for Schottky and Frenkel pairs, nearly all in halides, and a like calculation of neutral oxygen vacancies was 0.8 eV off."}}, "run_times": {"this_property": ["Our DFT code, r²SCAN single point, 2 runs (8 atoms): 6 s (36 k-points) and 18 s (160 k-points) on 4 vCPUs (Intel Xeon).", "Our DFT code, r²SCAN single point with band energies, 4 runs (8 atoms, 36 k-points): from 8 s (bands at 20 k-points) to 18 s (bands at 110 k-points) on 4 vCPUs, summing to 52 s.", "Our DFT code, r²SCAN single point with band energies (8 atoms, 36 k-points, bands at 46 k-points): 5 s on 16 vCPUs (AMD EPYC).", "Our DFT code, HSE06 single point with band energies (8 atoms, 72 k-points, bands at 6 k-points): 4.0 min on 16 vCPUs (Intel Xeon).", "Our DFT code, r²SCAN single point with band energies (8 atoms, 96 k-points, bands at 4 k-points): 7 s on 4 vCPUs (AMD EPYC 9R45).", "Our DFT code, r²SCAN DFPT Γ-point phonons, permittivity and Born charges with their ground state (8 atoms, 96 k-points, 288-point k-mesh for the density and further k-points of its own for the field's response): 99 s on 16 vCPUs (AMD EPYC).", "pydefect, finite-size charge corrections, 10 runs: 2 to 4 s each on 4 vCPUs, summing to 28 s.", "Its runs, timed or not, include those on the perfect crystal, and any on an element, but not those behind its hull of competing phases."]}}